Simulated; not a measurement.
{"formula": "Ba2MnIr3O12", "space_group": "R-3m", "property": "Bader charges", "method": {"name": "r²SCAN, with Bader's analysis of the density", "program": "our DFT code", "known_error": "In our tests on over 100 crystals, our DFT code's and VASP's mean charges of an element differed by 0.01 e in the median, and by about 0.3 e at most, in perchlorates, where our DFT code's match a calculation with all the electrons."}, "notes": ["A Bader charge is not an oxidation state: in a salt it's usually smaller, and in an alloy it also counts how the atoms share the space.", "Our own script averages the atoms' charges, and gives any maximum of the density on a bond between two like atoms of a non-metal or metalloid to those atoms.", "Electrons between the atoms, as in an electride, count as an atom's unless the density has a maximum there.", "The values leave out spin–orbit coupling.", "The remaining notes are on the crystal's structure and ground state.", "Without a U, r²SCAN can turn an insulating oxide or halide with moments into a metal.", "The magnetic orders were compared without spin–orbit coupling, which is strong on Ir, and can change which is lowest.", "r²SCAN can give a metal moments that are too large, or that the real one lacks, and can choose the wrong order."], "caution": "The crystal's structure or ground state is in some doubt; see the notes after the results.", "structure": {"cell": {"a": 7.043, "c": 16.964}, "sites": [["Ba", "6c", 0, 0, 0.3524], ["Mn", "3a", 0, 0, 0], ["Ir", "9d", 0.5, 0, 0.5], ["O", "18h", 0.1281, 0.8719, 0.9414], ["O", "18h", 0.1334, 0.8666, 0.2014]], "relaxed_in": "r²SCAN", "starting_structure": "a calculated one from the Alexandria database"}, "values": {"mean_charges_e": {"Ba": 1.69, "Mn": 2.02, "Ir": 2.16, "O": -0.99}, "mean_basin_volumes_Å3": {"Ba": 26.7, "Mn": 6.4, "Ir": 11.1, "O": 12.5}}, "ground_state": {"method": "r²SCAN", "program": "our DFT code", "energy_above_hull_meV_per_atom": 53, "magnetic_order": "ferrimagnetic"}, "notes_on_the_results": {"notes": ["The remaining notes are on the crystal's structure and ground state.", "The Mn ions lie on a symmetry axis and, by a rough count from the net moment, may have their d level partly filled. Uniform strains that split it led to no clearly lower state, but no run started from a Jahn–Teller distortion that alternates from ion to ion. So r²SCAN could have missed a gap that needs such a distortion, or an order of the orbitals or charges.", "Spin–orbit coupling takes the ground state's density of states at the Fermi level from 0.29 to 0.37 per eV per atom."]}, "run_times": {"this_property": ["Our DFT code, r²SCAN single point with Bader charges (18 atoms, 8×8×8 k-mesh, spin-polarised): 48 s on 16 vCPUs (AMD EPYC)."]}}